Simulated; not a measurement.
{"formula": "Y6ZnTe3S2", "space_group": "C2/m", "property": "Bader charges", "method": {"name": "r²SCAN+rVV10, with Bader's analysis of the density", "program": "our DFT code", "known_error": "In our tests on over 100 crystals, our DFT code's and VASP's mean charges of an element differed by 0.01 e in the median, and by about 0.3 e at most, in perchlorates, where our DFT code's match a calculation with all the electrons."}, "notes": ["A Bader charge is not an oxidation state: in a salt it's usually smaller, and in an alloy it also counts how the atoms share the space.", "Our own script averages the atoms' charges, and gives any maximum of the density on a bond between two like atoms of a non-metal or metalloid to those atoms.", "Electrons between the atoms, as in an electride, count as an atom's unless the density has a maximum there.", "The values leave out spin–orbit coupling."], "values": {"mean_charges_e": {"Y": 1.67, "Zn": -2.27, "Te": -1.46, "S": -1.69}, "mean_basin_volumes_Å3": {"Y": 16.6, "Zn": 33.2, "Te": 39.0, "S": 28.7}}, "structure": {"cell": {"a": 7.132, "b": 12.34, "c": 7.376, "beta": 108.71}, "sites": [["Y", "4i", 0.2594, 0, 0.7842], ["Y", "8j", 0.2374, 0.1656, 0.216], ["Zn", "2a", 0, 0, 0], ["Te", "2d", 0, 0.5, 0.5], ["Te", "4h", 0, 0.1681, 0.5], ["S", "4g", 0, 0.3339, 0]], "relaxed_in": "r²SCAN+rVV10", "starting_structure": "a calculated one from the Alexandria database"}, "ground_state": {"method": "r²SCAN+rVV10", "program": "our DFT code", "energy_above_hull_meV_per_atom": 20, "magnetic_order": "none"}, "run_times": {"this_property": ["Our DFT code, r²SCAN+rVV10 single point with Bader charges (12 atoms, 288 k-points): 19 s on 16 vCPUs (AMD EPYC)."]}}